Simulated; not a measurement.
{"material": "amorphous SiO₂/largely crystalline HfO₂ with an oxide layer of 75% Be and 25% Li", "family": "dipole layers between amorphous silica and largely crystalline hafnia", "design": {"dopant": "Li", "codopant": "Be", "share": 75}, "added_cations_1e14_per_cm2": {"Be": 5.44, "Li": 1.81}, "method": "Learned potentials made this structure. NEP89 quenched the two films, and PET-MAD relaxed them, and then, with every mass set to 25 u, melted the middle of the stack at 5000 K, held it at 3200 K for 4.5 ps, cooled it to 1400 K in 9 ps and then to 100 K, and relaxed it. r²SCAN at 500 eV (PAW, Γ point, dipole correction) then relaxed it for up to 12 steps, towards 0.12 eV/Å. Atoms tagged 0 stayed where the potentials put them, and those tagged 2 moved as one body. The undoped stacks' and crystalline oxides' values were calculated beforehand in the DFT code, with the same PAW files. A threshold shift is the vacuum step of a blank, which is the same stack with a layer of HfO₂, less this stack's.", "check_against_measurements": "This method missed its check: for six elements, differences between mean shifts were 0.32 V off, where 0.25 was allowed and predicting no change gives 0.44. That supports a large change's direction, and not its size. The other quantities are unchecked. No measured shift was compared for Be. No measured shift was compared for Li.", "limits": "There is no silicon channel, gate metal or fixed charge, and the layer was put at the interface by hand. The potentials have no explicit long-range electrostatics. PET-MAD's energies favour large dipoles more than r²SCAN's do, so it probably exaggerates differences between layers. The slab's free faces can set its gap. The melt's height is fixed by an assumed volume for each oxide, which the added thickness mostly repeats.", "note": "This is one small glass. Its step scatters from glass to glass by 0.6 to 1.2 V, depending on the layer, so only the mean of many is a prediction. A state's shares are as the DFT code divides it among the atoms, and another division would give other shares.", "zero_of_the_shifts": "The blank only adds HfO₂ to HfO₂, which should shift nothing, yet its vacuum step lies 0.26 ± 0.05 V from that of the stack with no layer, for an unknown cause. So the zero of these shifts is unsure by about that much, and those from the blank were mostly more negative than the measured ones. This layer's mean shift is negative from the blank and positive from the stack with no layer, so the calculation doesn't show which way it moves a threshold.", "threshold_shift_of_all_cells_V": {"mean": -0.21, "standard_error": 0.079, "cells": 128, "mean_from_the_stack_with_no_layer": 0.055}, "r2SCAN": {"vacuum_step_hafnia_less_silica_eV": -0.478, "slab_gap_eV": 3.063, "highest_filled_state_shares": {"O": 0.94, "Si": 0.02, "Hf": 0.02, "Be": 0.02, "Li": 0.01}, "lowest_empty_state_shares": {"O": 0.47, "Si": 0.52, "Hf": 0.0, "Be": 0.0, "Li": 0.01}, "threshold_shift_V": -0.693, "largest_force_left_eV_per_angstrom": 0.106, "dopants": {"Be": {"effective_coordination_number": 2.95, "oxygen_bond_angstrom": 1.529, "share_of_its_oxygens_on_Si": 0.36, "share_of_its_oxygens_on_Hf": 0.64}, "Li": {"effective_coordination_number": 3.0, "oxygen_bond_angstrom": 1.923, "share_of_its_oxygens_on_Si": 0.43, "share_of_its_oxygens_on_Hf": 0.86}}, "Si_O_Si_bridges": 41, "oxygens_on_one_Si": 13, "O_O_bonds": 0}, "structure_from_the_learned_potentials": {"cell_angstrom": [10.5, 10.5, 27.0], "elements": "O O O O O Si Si O O O O O O O Si O O Si O O O Si Si Si Si O O Si O O O Si O Si O O O O O O O Si O O O Si O Si O O Si Si O O Si O Si O O Si Si O O O Si O Si O O Si O Si Hf Hf Hf Hf Hf O O O O Hf O O Hf O Hf Hf Hf O O O O Hf O Hf O O O O O O O O O O O O O O O Hf Hf O Hf O Hf O O O Hf O Hf O O O O Hf O Hf O Hf Hf Hf O O O O O O O O O Hf Be O Li Be Be Be Be O O Be O Li O O O", "tags": "111011110011111000011110100010110000011011011000010000010010110001100001212121212122212122111222111222212211211212212212111122111111212212212211111111111111111", "positions_angstrom": [[1.931, 2.505, 14.267], [2.752, 6.189, 12.103], [2.09, 4.752, 9.866], [6.349, 4.383, 5.529], [6.827, 8.912, 9.14], [3.277, 7.561, 11.469], [2.084, 4.824, 11.515], [5.295, 4.821, 10.747], [3.03, 7.819, 5.882], [0.044, 4.913, 8.26], [0.145, 0.346, 9.721], [8.091, 0.522, 9.678], [7.934, 9.404, 11.766], [8.388, 5.15, 12.966], [2.199, 1.137, 13.515], [4.617, 9.996, 6.05], [5.6, 1.878, 5.536], [1.66, 4.864, 8.316], [2.139, 3.711, 7.284], [3.156, 3.651, 11.898], [6.761, 6.753, 11.778], [4.618, 3.475, 11.25], [2.483, 8.98, 9.148], [7.954, 4.515, 5.794], [5.855, 6.348, 10.556], [3.749, 8.804, 8.23], [10.024, 2.492, 7.215], [2.183, 3.877, 5.663], [6.84, 2.793, 9.507], [4.959, 3.397, 7.609], [10.3, 7.071, 14.025], [8.127, 2.054, 10.155], [3.728, 3.622, 5.233], [8.817, 10.15, 5.93], [9.662, 0.844, 5.198], [1.021, 2.878, 5.068], [1.15, 9.013, 8.228], [5.61, 2.829, 12.414], [6.486, 6.403, 9.051], [2.187, 6.271, 7.721], [0.69, 4.642, 12.239], [1.376, 0.472, 10.679], [5.723, 0.973, 8.008], [9.328, 8.672, 9.725], [2.128, 8.005, 10.364], [6.803, 7.678, 8.08], [1.872, 5.429, 5.254], [10.202, 9.527, 8.712], [5.679, 7.827, 6.911], [2.696, 10.451, 9.98], [5.149, 3.364, 5.981], [10.038, 2.383, 5.587], [9.385, 9.998, 7.431], [8.171, 4.303, 7.409], [5.798, 0.552, 6.426], [4.416, 2.411, 10.009], [9.48, 3.697, 8.157], [8.848, 3.365, 5.047], [1.315, 8.162, 15.879], [4.233, 8.568, 6.716], [7.942, 9.477, 10.181], [9.324, 3.002, 9.598], [7.244, 10.468, 6.046], [8.555, 5.945, 5.277], [9.135, 7.288, 5.996], [1.169, 0.975, 12.143], [5.471, 2.384, 8.764], [8.223, 7.359, 7.355], [0.26, 7.228, 6.174], [1.817, 6.752, 6.209], [8.934, 8.699, 5.195], [10.376, 8.277, 15.082], [0.877, 1.256, 21.516], [4.92, 4.675, 17.875], [3.471, 3.006, 20.432], [2.583, 9.904, 16.315], [8.72, 6.506, 20.408], [3.62, 3.019, 18.295], [2.355, 4.754, 20.136], [6.116, 6.206, 17.459], [7.6, 4.756, 20.124], [2.402, 3.188, 16.078], [4.842, 3.01, 21.905], [7.284, 10.0, 21.942], [6.136, 1.254, 21.528], [1.196, 0.086, 17.456], [3.472, 6.507, 20.429], [7.683, 3.356, 13.134], [8.718, 10.005, 20.407], [2.029, 3.003, 21.953], [5.646, 10.483, 12.303], [0.817, 3.038, 17.199], [3.753, 8.134, 16.308], [6.137, 4.755, 21.525], [10.086, 3.005, 21.883], [0.881, 4.753, 21.518], [9.53, 3.085, 14.011], [9.944, 9.749, 14.674], [1.447, 5.019, 15.26], [4.882, 1.262, 19.946], [4.882, 8.256, 19.945], [7.285, 6.506, 21.939], [2.027, 6.506, 21.945], [4.04, 9.966, 18.137], [7.601, 8.255, 20.121], [10.129, 1.259, 19.927], [8.939, 10.161, 18.193], [9.016, 3.03, 18.346], [10.129, 8.26, 19.928], [7.392, 10.116, 14.23], [3.509, 1.364, 16.267], [6.138, 8.253, 21.523], [7.768, 6.655, 16.354], [7.285, 3.007, 21.941], [0.881, 8.257, 21.516], [3.711, 6.482, 18.284], [3.47, 10.009, 20.428], [4.841, 10.009, 21.9], [3.636, 0.998, 12.774], [2.026, 10.006, 21.949], [2.397, 6.442, 16.484], [8.81, 6.336, 18.288], [4.845, 1.367, 17.798], [6.453, 0.782, 16.73], [10.088, 6.507, 21.883], [4.841, 6.507, 21.905], [9.058, 1.349, 16.152], [5.085, 8.075, 17.796], [9.16, 5.113, 15.95], [10.305, 5.051, 14.002], [6.058, 3.114, 17.385], [10.031, 4.769, 17.782], [8.718, 3.006, 20.408], [10.144, 1.281, 17.852], [2.353, 1.258, 20.133], [10.129, 4.754, 19.93], [6.772, 8.573, 16.883], [2.356, 8.259, 20.135], [4.879, 4.76, 19.946], [7.134, 6.741, 14.544], [10.085, 10.011, 21.882], [7.6, 1.255, 20.13], [7.28, 2.78, 14.999], [8.073, 9.986, 16.048], [5.134, 1.369, 12.617], [8.21, 2.069, 11.749], [9.105, 10.192, 13.158], [7.418, 6.403, 13.096], [6.833, 2.25, 16.37], [4.218, 10.005, 12.518], [8.836, 2.476, 15.2], [2.099, 10.366, 14.456], [9.224, 8.1, 16.271], [6.913, 9.847, 12.829], [3.712, 4.767, 16.264], [9.918, 8.245, 18.088], [4.556, 7.321, 10.524], [3.475, 8.736, 12.507], [1.091, 6.025, 17.802]]}, "structure_after_r2SCAN": {"cell_angstrom": [10.5, 10.5, 27.0], "elements": "O O O O O Si Si O O O O O O O Si O O Si O O O Si Si Si Si O O Si O O O Si O Si O O O O O O O Si O O O Si O Si O O Si Si O O Si O Si O O Si Si O O O Si O Si O O Si O Si Hf Hf Hf Hf Hf O O O O Hf O O Hf O Hf Hf Hf O O O O Hf O Hf O O O O O O O O O O O O O O O Hf Hf O Hf O Hf O O O Hf O Hf O O O O Hf O Hf O Hf Hf Hf O O O O O O O O O Hf Be O Li Be Be Be Be O O Be O Li O O O", "tags": "111011110011111000011110100010110000011011011000010000010010110001100001212121212122212122111222111222212211211212212212111122111111212212212211111111111111111", "positions_angstrom": [[1.774, 2.296, 14.287], [2.606, 6.072, 12.093], [2.068, 4.666, 9.857], [6.349, 4.383, 5.529], [6.818, 8.915, 9.119], [3.192, 7.417, 11.458], [1.992, 4.69, 11.511], [5.326, 4.737, 10.816], [3.03, 7.819, 5.882], [0.044, 4.913, 8.26], [0.149, 0.374, 9.66], [8.088, 0.518, 9.613], [7.878, 9.416, 11.728], [8.219, 4.925, 12.901], [2.055, 0.931, 13.547], [4.617, 9.996, 6.05], [5.6, 1.878, 5.536], [1.66, 4.864, 8.316], [2.139, 3.711, 7.284], [3.107, 3.557, 11.889], [6.797, 6.738, 11.721], [4.573, 3.402, 11.249], [2.474, 8.925, 9.155], [7.954, 4.515, 5.794], [5.847, 6.278, 10.552], [3.749, 8.804, 8.23], [10.024, 2.492, 7.215], [2.183, 3.877, 5.663], [6.826, 2.791, 9.493], [4.959, 3.397, 7.609], [10.074, 6.805, 13.974], [8.111, 2.038, 10.13], [3.728, 3.622, 5.233], [8.817, 10.15, 5.93], [9.662, 0.844, 5.198], [1.021, 2.878, 5.068], [1.15, 9.013, 8.228], [5.495, 2.647, 12.398], [6.449, 6.393, 9.035], [2.187, 6.271, 7.721], [0.596, 4.428, 12.206], [1.332, 0.438, 10.677], [5.723, 0.973, 8.008], [9.327, 8.679, 9.726], [2.11, 7.882, 10.303], [6.803, 7.678, 8.08], [1.872, 5.429, 5.254], [10.202, 9.527, 8.712], [5.679, 7.827, 6.911], [2.659, 10.359, 10.045], [5.149, 3.364, 5.981], [10.038, 2.383, 5.587], [9.385, 9.998, 7.431], [8.171, 4.303, 7.409], [5.798, 0.552, 6.426], [4.379, 2.382, 9.974], [9.48, 3.697, 8.157], [8.848, 3.365, 5.047], [1.065, 7.895, 15.847], [4.233, 8.568, 6.716], [7.936, 9.488, 10.152], [9.307, 2.998, 9.594], [7.244, 10.468, 6.046], [8.555, 5.945, 5.277], [9.135, 7.288, 5.996], [1.065, 0.845, 12.152], [5.46, 2.377, 8.76], [8.223, 7.359, 7.355], [0.26, 7.228, 6.174], [1.817, 6.752, 6.209], [8.934, 8.699, 5.195], [10.138, 8.013, 15.03], [0.604, 0.962, 21.463], [4.676, 4.407, 17.835], [3.198, 2.712, 20.378], [2.341, 9.622, 16.281], [8.446, 6.212, 20.355], [3.346, 2.736, 18.223], [2.082, 4.461, 20.083], [5.856, 5.931, 17.381], [7.327, 4.463, 20.071], [2.196, 2.911, 16.134], [4.569, 2.716, 21.852], [7.011, 9.706, 21.888], [5.863, 0.96, 21.475], [0.965, -0.176, 17.415], [3.199, 6.214, 20.376], [7.517, 3.16, 13.148], [8.444, 9.712, 20.354], [1.755, 2.71, 21.9], [5.499, 10.323, 12.168], [0.558, 2.766, 17.179], [3.518, 7.852, 16.25], [5.863, 4.462, 21.472], [9.813, 2.712, 21.83], [0.608, 4.459, 21.465], [9.346, 2.843, 14.019], [9.734, 9.488, 14.628], [1.219, 4.759, 15.25], [4.608, 0.968, 19.893], [4.609, 7.962, 19.892], [7.012, 6.212, 21.886], [1.754, 6.212, 21.892], [3.785, 9.679, 18.08], [7.328, 7.961, 20.068], [9.855, 0.965, 19.874], [8.688, 9.876, 18.121], [8.733, 2.746, 18.283], [9.856, 7.966, 19.875], [7.17, 9.952, 14.178], [3.285, 1.075, 16.228], [5.865, 7.959, 21.47], [7.524, 6.378, 16.3], [7.011, 2.713, 21.888], [0.607, 7.963, 21.463], [3.454, 6.203, 18.236], [3.196, 9.715, 20.375], [4.567, 9.715, 21.847], [3.516, 0.813, 12.845], [1.753, 9.712, 21.896], [2.148, 6.176, 16.464], [8.54, 6.052, 18.23], [4.604, 1.077, 17.753], [6.234, 0.524, 16.702], [9.814, 6.213, 21.83], [4.568, 6.214, 21.852], [8.854, 1.065, 16.09], [4.832, 7.79, 17.739], [8.938, 4.854, 15.892], [10.149, 4.79, 13.971], [5.793, 2.841, 17.357], [9.772, 4.487, 17.736], [8.445, 2.713, 20.355], [9.894, 1.006, 17.806], [2.08, 0.964, 20.08], [9.856, 4.46, 19.877], [6.517, 8.299, 16.823], [2.083, 7.966, 20.082], [4.606, 4.467, 19.892], [6.908, 6.465, 14.483], [9.812, 9.718, 21.829], [7.327, 0.961, 20.077], [7.075, 2.567, 15.014], [7.823, 9.725, 16.009], [4.984, 1.195, 12.552], [8.139, 1.978, 11.718], [8.942, 10.133, 13.178], [7.32, 6.222, 13.049], [6.588, 2.0, 16.349], [4.096, 9.837, 12.512], [8.62, 2.241, 15.204], [1.884, 10.122, 14.42], [8.969, 7.828, 16.202], [6.771, 9.727, 12.748], [3.475, 4.5, 16.23], [9.624, 7.956, 18.037], [4.499, 7.174, 10.552], [3.368, 8.566, 12.526], [0.832, 5.751, 17.768]]}, "run_times": ["melt and quench of 2 cells with the learned potential PET-MAD, 64 runs (159 atoms): 2,230 to 5,603 s each on 4 vCPUs (AMD EPYC, Intel Xeon).", "r²SCAN relaxation, 128 runs (159 atoms): 107 to 1,411 s each on 16 vCPUs (AMD EPYC, Intel Xeon).", "HSE06 single point, 4 runs (159 atoms): 487 to 757 s each on 16 vCPUs (AMD EPYC, Intel Xeon)."]}